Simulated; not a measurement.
{"formula": "CsMgInCl6", "space_group": "P312", "property": "orbital make-up of the electronic states", "method": {"name": "r²SCAN+rVV10, with Löwdin's projections of the states", "program": "our DFT code", "known_error": "In our tests on 61 crystals, our DFT code and VASP agreed within 0.05 eV on a centre and 1 point on a share nine times in ten, but another choice of orbitals often changes a share by 10 to 60% of itself, and typically moves a centre by 0.1 eV, or by 0.3 for an early metal's d and 0.7 for a metal's p."}, "notes": ["Our DFT code projects the states on free atoms' orbitals, made orthogonal by Löwdin's method, and our own script averages over energy, so counts and shares are approximate.", "A shell's centre is the mean energy of the middle 80% of its filled states, over all its element's atoms, and its marks are the means around their 10% and 90% points. Its count includes its share of the bonds, so a formally empty shell has one too.", "Energies are from the valence-band top, and states are counted down to −17 eV. A shell may have gaps between its marks, so its centre is a mean and needn't be a level. Weight in a distant band can pull a mark far out, and the centre too.", "The shares of the highest filled and the lowest empty state are means over any states that are degenerate with them. Those within 0.3 eV can differ, since a flatter band nearby can outweigh that state.", "The rest of the states lies in shells that aren't named, such as most elements' outer s, or in no orbital, as between the atoms. Most metals' empty p shells aren't projected on, so their neighbours' counts and shares take in part of that weight.", "The empty d shell of Cs isn't projected on, so the other atoms' shares take in part of that weight.", "These states are calculated without spin–orbit coupling, which would split Cs 5p and In 5p.", "The remaining notes are on the crystal's structure and ground state.", "The gap of a halide in r²SCAN+rVV10 is typically 25 to 35% too narrow, by our tests."], "structure": {"cell": {"a": 6.494, "c": 7.792}, "sites": [["Cs", "1a", 0, 0, 0], ["Mg", "1d", "1/3", "2/3", 0.5], ["In", "1f", "2/3", "1/3", 0.5], ["Cl", "6l", 0.0029, 0.3693, 0.6848]], "relaxed_in": "r²SCAN+rVV10", "starting_structure": "a calculated one from the Alexandria database"}, "values": {"filled_shells": {"Cs 5p": {"electrons_per_atom": 6.0, "centre_eV": -5.65, "lower_mark_eV": -5.7, "upper_mark_eV": -5.3}, "In 5s": {"electrons_per_atom": 0.8, "centre_eV": -5.7, "lower_mark_eV": -13.9, "upper_mark_eV": -4.1}, "In 5p": {"electrons_per_atom": 1.4, "centre_eV": null, "lower_mark_eV": null, "upper_mark_eV": -1.8}, "Cl 3p": {"electrons_per_atom": 5.6, "centre_eV": -1.03, "lower_mark_eV": -2.8, "upper_mark_eV": -0.1}}, "shares_within_0.3_eV_of_the_valence_band_top_percent": {"Cl 3p": 99, "the rest": 1}, "shares_within_0.3_eV_of_the_conduction_band_bottom_percent": {"In 5s": 49, "Cl 3p": 32, "the rest": 19}, "shares_of_the_highest_filled_state_percent": {"Cl 3p": 99, "the rest": 1}, "shares_of_the_lowest_empty_state_percent": {"In 5s": 44, "Cl 3p": 26, "the rest": 30}}, "ground_state": {"method": "r²SCAN+rVV10", "program": "our DFT code", "energy_above_hull_meV_per_atom": 28, "magnetic_order": "none"}, "notes_on_the_results": {"notes": ["Part of In 5p lies far down, among the s bands, which pull its lower mark down to −13.5 eV, and can pull its centre too, which comes out at −6.84 eV, so neither is given as a value.", "The highest energy at which Cs 5p holds most of the states is −5.60 eV, and the next band begins 1.25 eV above that."]}, "run_times": {"this_property": ["Our DFT code, r²SCAN+rVV10 single point with density of states (9 atoms, 100 k-points, 700-point k-mesh for the density of states): 22 s on 16 vCPUs (Intel Xeon)."]}}